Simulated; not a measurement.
{"formula": "MgZn7O8", "space_group": "Cm", "property": "point defect", "of": {"defect": "Li on Zn's site", "site": ["Zn", "2a", 0.5832, 0, 0.6656]}, "method": {"name": "r²SCAN supercell at one k-point, searched from several starting structures in PBEsol, corrected for its size, and set against HSE06's band edges", "program": "VASP 6.6.1, with our DFT code for the band edges and the permittivity, and pydefect 0.10.1 for the correction", "known_error": "Twenty-four acceptors' levels were 0.26 eV from measured ones on average, and mostly too deep, and localised holes were up to 0.8 eV too deep; formation energies were 0.5 eV off for Schottky and Frenkel pairs, nearly all in halides, and a like calculation of neutral oxygen vacancies was 0.8 eV off."}, "notes": ["Charges from +1 to −1 were calculated, in a supercell of 64 atoms whose images lie 10.0 Å apart. There, at one mean-value k-point, away from Γ, VASP relaxed ten defect structures with PBEsol, and then, with r²SCAN, the best at each charge that the defect held. A relaxation stops, often at its first step in the second functional, once it is predicted to gain under 4 meV more in the first or 8 meV in the second, and that gain is counted. One that runs out of steps may have up to 50 meV left. The size correction (after Kumagai and Oba) uses a static permittivity of 8.2 to 9.1 by axis. Of three sites it is on the one that is lowest at a charge of −1, by 0.00 and 0.02 eV in PBEsol. Its other charges were started only there, and on another site its levels may differ. Of the five sites that Zn has, only three were calculated.", "The remaining notes are on the crystal's structure and ground state.", "The gap of an oxide of Zn, Cd, In or tetravalent Sn in r²SCAN is often half the real one."], "caution": "Some of these results are doubtful; see the notes after them.", "values": {"host_band_gap_eV": 2.82, "stable_charges": [0, -1], "further_charges_may_be_stable": true, "transition_levels": [{"charges": "0/-1", "above_valence_band_eV": 0.57, "below_conduction_band_eV": 2.25}], "formation_energy_with_fermi_level_at_valence_band_top_eV": {"+1": 2.07, "0": 1.62, "-1": 2.19}, "formation_energy_with_fermi_level_in_mid_gap_eV": 0.78, "growth_for_these_energies": {"favours_the_defect": "most", "chemical_potentials_from_elements_at_0_K_eV": {"Li": -2.47, "Zn": -2.17}, "in_equilibrium_with": ["the phases into which the crystal would decompose, in its place", "O₂ gas at 1000 K and 1 bar", "solid MgO from the Materials Project", "solid Li₁₀Zn₄O₉ from the Materials Project"]}, "unpaired_electrons": {"0": 1, "-1": 0}}, "structure": {"cell": {"a": 10.398, "b": 6.478, "c": 7.649, "beta": 132.82}, "sites": [["Mg", "2a", 0, 0, 0], ["Zn", "2a", 0.0854, 0, 0.6678], ["Zn", "2a", 0.5023, 0, 0.0019], ["Zn", "2a", 0.5832, 0, 0.6656], ["Zn", "4b", 0.2499, 0.2514, 0.4994], ["Zn", "4b", 0.3349, 0.2482, 0.167], ["O", "2a", 0.1894, 0, 0.9999], ["O", "2a", 0.2754, 0, 0.6672], ["O", "2a", 0.6926, 0, 0.0006], ["O", "2a", 0.775, 0, 0.6682], ["O", "4b", 0.0245, 0.2493, 0.166], ["O", "4b", 0.441, 0.2505, 0.5001]], "relaxed_in": "r²SCAN", "starting_structure": "an ordered model of a disordered alloy, made by putting other elements into a structure from the Materials Project or the Crystallography Open Database and relaxing it with the learned potential PET-OMat"}, "ground_state": {"method": "r²SCAN", "program": "our DFT code", "energy_above_hull_meV_per_atom": 12, "magnetic_order": "none"}, "notes_on_the_results": {"notes": ["Aligned by the mean electrostatic potential, HSE06's valence-band top lies 0.92 eV below r²SCAN's, and its conduction-band bottom 0.36 eV above r²SCAN's, whose gap is 1.54 eV with the supercell's settings. Unless it is said below, a deep level stays put while those edges move, so its depth changes by that edge's shift.", "At the level (0/−1) the hole is localised on a single O (one with 1 Li and 3 Zn neighbours), though it is at the point of spreading. Its energy is taken from the orbital that it empties, in the distorted cell with that orbital filled, since r²SCAN would spread it out, and moves with the valence-band top from r²SCAN to HSE06. In our tests holes that spread this far over their neighbours came out 0.2 to 0.3 eV too deep in a cell of the usual size. It isn't known whether the defect can turn positive, since no starting structure put a second hole into the first one's distortion.", "At a charge of −1, it has 4 O at 1.96 to 1.98 Å, where Zn had 4 O at 1.97 Å. At a charge of 0 the defect has the localised hole. 43% of its orbital is on one O, with 6% on another O nearby. The first O's 3 bonds to Zn, of 1.94 Å, lengthen by 0.03 Å, and its bond to Li, of 1.96 Å, lengthens by 0.39 Å. The O moves 0.22 Å relative to those neighbours.", "At a charge of +1 it or the atoms near it can rearrange, but the best such structure that was found misses being stable by 0.45 eV where it comes nearest: it has 4 O at 1.85 to 1.92 Å, where Zn had 4 O at 1.97 Å, and lies 0.3 Å off the site, and 2 O atoms have moved 0.9 Å off their sites.", "These energies put the crystal 12 meV per atom above its competing phases of other formulas, which is within the functional's error, so it is taken as level with them, which narrows the chemical potentials' range or fixes them.", "The following capture's numbers are only for information, and aren't settled, since the carrier is loosely trapped, and in GaN such a one's emission came out 0.8 eV too low. At a charge of 0 the defect can capture an electron from the conduction-band bottom, which frees 2.25 eV. The atoms then move, by 1.7 amu^½ Å in mass-weighted distance, and give 0.60 eV to phonons, so the emission peaks at 1.65 eV. Of that relaxation, 0.23 eV is the correction for the cell's size, mostly for the ions' polarisation beyond it. The motion and its forces are only those within the cell. By the forces that set off that motion, the phonons' mean energy is 49 meV, and so the Huang–Rhys factor is 12. That makes the band 0.40 eV wide at half its height in the cold, and 0.47 eV at 300 K. The two states' parabolas cross 1.1 eV up, which is the classical barrier to capture without light. Any error in HSE06's gap passes into these energies.", "O₂ is taken as no richer than at 1000 K and 1 bar, and all else is at 0 K. With the Fermi level less than 0.62 eV below the conduction-band bottom its energy is below zero, so it would form until it had pushed the Fermi level back.", "Only the nearest neighbours are listed, so longer bonds may be left out. HSE06 often makes so wide a gap too narrow, by a few tenths of an eV or, in the widest, by over 2 eV, so levels may lie further from one edge or both than is given, and one just inside the true gap may be missed. The edges' error also passes into the formation energies of charged states, and of those with a shallow or localised carrier."]}, "run_times": {"this_property": ["Our DFT code, r²SCAN single point (16 atoms, 45 k-points): 9 s on 4 vCPUs (AMD EPYC 9R45).", "Our DFT code, HSE06 single point (16 atoms, 45 k-points): 49 s on 16 vCPUs (Intel Xeon 6975P-C).", "Our DFT code, r²SCAN single point with band energies (16 atoms, 100 k-points, bands at 4 k-points): 26 s on 4 vCPUs (Intel Xeon 6975P-C).", "Our DFT code, r²SCAN DFPT Γ-point phonons, permittivity and Born charges with their ground state (16 atoms, 96 k-points, 336-point k-mesh for the density and further k-points of its own for the field's response): 19 min on 4 vCPUs (Intel Xeon Platinum 8488C).", "pydefect, finite-size charge corrections, 15 runs: 2 to 3 s each on 4 vCPUs (AMD EPYC), summing to 36 s.", "Its runs, timed or not, include those on the perfect crystal, and any on an element, but not those behind its hull of competing phases."]}}